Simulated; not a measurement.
{"formula": "C27H28AsI2PPd", "space_group": "P1", "property": "band gap", "method": {"name": "HSE06, without phonons or spin–orbit coupling, but for the values that name the coupling", "program": "dft", "known_error": ""}, "notes": ["HSE06's band edges were sought on its k-mesh, at points where the ground state's bands lie at or near their edges, and where its own levels pointed to a narrower gap. So a place that symmetry doesn't fix is usually taken from those bands, and is only rough.", "The change that spin–orbit coupling makes to the gap is from HSE06 made self-consistent with it.", "Coordinates of k are in the reciprocal axes of the conventional cell."], "structure": {"cell": {"a": 8.893, "b": 8.898, "c": 9.249, "alpha": 98, "beta": 110.92, "gamma": 98.31}, "sites": [["Pd", "1a", 0.005, -0.0029, -0.0029], ["C", "1a", 0.0172, 0.3124, 0.4809], ["C", "1a", 0.0511, 0.4655, 0.5605], ["C", "1a", 0.0564, 0.2768, 0.3478], ["C", "1a", 0.1243, 0.5845, 0.509], ["C", "1a", 0.1249, 0.3974, 0.2941], ["C", "1a", 0.1594, 0.55, 0.3748], ["C", "1a", 0.2042, 0.0139, 0.3888], ["C", "1a", 0.2365, 0.0401, 0.5504], ["C", "1a", 0.3094, 0.9442, 0.3325], ["C", "1a", 0.3698, 0.9943, 0.6533], ["C", "1a", 0.363, 0.6596, 0.0198], ["C", "1a", 0.4437, 0.8995, 0.4366], ["C", "1a", 0.4733, 0.9239, 0.597], ["C", "1a", 0.5421, 0.7304, 0.0823], ["C", "1a", 0.5539, 0.4049, 0.6383], ["C", "1a", 0.5893, 0.5465, 0.7415], ["C", "1a", 0.6019, 0.8601, 0.0151], ["C", "1a", 0.6597, 0.5764, 0.2942], ["C", "1a", 0.6674, 0.6968, 0.1989], ["C", "1a", 0.6819, 0.0087, 0.1484], ["C", "1a", 0.6684, 0.3101, 0.6636], ["C", "1a", 0.6996, 0.1554, 0.0828], ["C", "1a", 0.7401, 0.5923, 0.8697], ["C", "1a", 0.8314, 0.7943, 0.2225], ["C", "1a", 0.8175, 0.355, 0.7934], ["C", "1a", 0.8426, 0.9714, 0.2684], ["C", "1a", 0.8545, 0.4971, 0.8964], ["As", "1a", 0.8018, 0.7969, 0.9993], ["P", "1a", 0.0317, 0.0758, 0.253], ["H", "1a", 0.0187, 0.492, 0.6621], ["H", "1a", 0.1506, 0.7035, 0.572], ["H", "1a", 0.1597, 0.0962, 0.5987], ["H", "1a", 0.1535, 0.3712, 0.1902], ["H", "1a", 0.2146, 0.6423, 0.3328], ["H", "1a", 0.2862, 0.9275, 0.2074], ["H", "1a", 0.2889, 0.7489, 0.0065], ["H", "1a", 0.3238, 0.5865, 0.9017], ["H", "1a", 0.3322, 0.5863, 0.0947], ["H", "1a", 0.3907, 0.0172, 0.7778], ["H", "1a", 0.4371, 0.3694, 0.5378], ["H", "1a", 0.5255, 0.846, 0.3926], ["H", "1a", 0.5003, 0.6206, 0.7198], ["H", "1a", 0.5115, 0.8791, 0.9077], ["H", "1a", 0.5804, 0.8914, 0.6771], ["H", "1a", 0.5376, 0.5016, 0.2507], ["H", "1a", 0.5792, 0.1644, 0.0011], ["H", "1a", 0.5973, 0.0183, 0.2095], ["H", "1a", 0.6409, 0.2004, 0.5824], ["H", "1a", 0.7477, 0.5031, 0.2906], ["H", "1a", 0.6951, 0.628, 0.4194], ["H", "1a", 0.7457, 0.2595, 0.1761], ["H", "1a", 0.7814, 0.1554, 0.0182], ["H", "1a", 0.8524, 0.0007, 0.3906], ["H", "1a", 0.9063, 0.2804, 0.814], ["H", "1a", 0.9387, 0.7548, 0.2944], ["H", "1a", 0.9603, 0.2224, 0.5243], ["H", "1a", 0.9725, 0.5335, 0.9955], ["I", "1a", 0.2606, 0.1999, 0.0022], ["I", "1a", 0.9216, 0.8758, 0.6929]], "relaxed_in": "r²SCAN+rVV10", "starting_structure": "a measured one from the Crystallography Open Database"}, "values": {"band_gap_eV": 2.88, "gap_type": "indirect", "valence_top_at": "zone-boundary point k = (0.5, −0.5, 0)", "conduction_bottom_at": "near k = (0.11, 0.21, 0.41)", "least_direct_gap_eV": 2.95, "least_direct_gap_at": "zone-boundary point k = (0, 0.5, 0)", "band_gap_with_spin_orbit_eV": 2.77, "least_direct_gap_with_spin_orbit_eV": 2.83}, "ground_state": {"method": "r²SCAN+rVV10", "program": "dft", "energy_above_hull_meV_per_atom": 153, "band_gap_eV": 2.19, "band_gap_with_spin_orbit_eV": 2.1, "magnetic_order": "none"}, "run_times": {"this_property": ["HSE06 single point with band energies, 2 runs (60 atoms): 41 s (8 k-points, bands at 2 k-points) and 49 s (18 k-points, bands at 8 k-points) on 32 vCPUs.", "HSE06+SOC single point with band energies (60 atoms, 8 k-points, bands at 2 k-points): 5.7 min on 32 vCPUs (Intel Xeon).", "Together these used 3.8 vCPU-hours."]}}